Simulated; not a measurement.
{"material": "amorphous Ge₃₀As₁₂Te₃₃.₆Se₂₄.₄", "family": "chalcogenide glasses", "design": {"Ge": 30, "As": 12, "Sb": 0, "Si": 0, "Ga": 0, "chalcogens": {"Te": 58, "Se": 42}}, "nominal_atomic_percent": {"Ge": 30, "As": 12, "Te": 33.64, "Se": 24.36}, "method": "A learned potential (a NEP fitted to r²SCAN-D3) cooled 16 melts of about 400 atoms from 1400 K at 0.5 K/ps in LAMMPS. The melts were cooled under 0.1 GPa, which was then released. The densities and neighbours are the potential's, at 300 K, over the 16 that stayed amorphous. The mean coordination counts an atom's neighbours, which lie within 1.18 times the sum of the covalent radii. The neighbours are counted in the same way. The rest are means over small cells, which the potential quenched faster. r²SCAN-D3 in the DFT code relaxed the atoms without spin, in a cell whose volume the potential had set, and HSE06 was run on the result. A gap lies between a cell's highest filled and lowest empty levels at Γ. The gap without tail states leaves about four orbitals per hundred atoms out of each band. The formation energy is from the elements' crystals, with no correction. The quench is many orders of magnitude faster than any real melt's, and the glass has no hydrogen or pores, so a deposited film may be denser or lighter. This composition may crystallise or unmix when it is really melted. In tests r²SCAN-D3 lowered the potential's resting cells by 20 to 75 meV/atom, so the potential's structures are approximate.", "check_against_measurements": {"summary": "This method's density was compared with 44 bulk chalcogenide glasses. It was 5% low on average and 12% low at worst, and a change between any two was off by 4.4% (root mean square). Between like glasses of one series it did no better than keeping the volume of an atom constant. The error follows the composition, for a reason that is unchecked. Ge–As–Se glasses with at most 25% Ge and at least 60% Se were 6 to 10% too light and GeS₂ 12%, while selenides with 33 to 40% Ge were within 2%, glasses with Ga within about 3%, and tellurides 0 to 5% too light. The number density is the same quantity over the known mean mass, so it has the same errors. No deposited film was compared, and nor was any gap, formation energy or coordination number.", "properties": {"density": {"bar": "met", "least_change_taken_as_resolved": "13%"}, "number density": {"bar": "met", "least_change_taken_as_resolved": "13%"}}}, "density_g_per_cm3": {"mean": 4.826, "standard_error": 0.01}, "atoms_per_nm3": {"mean": 31.269, "standard_error": 0.065}, "mean_coordination": {"mean": 2.771, "standard_error": 0.003}, "formation_energy_ev_per_atom": {"mean": -0.014, "standard_error": 0.004}, "r2scan_gap_ev": {"mean": 0.607, "standard_error": 0.074}, "r2scan_gap_without_tail_states_ev": {"mean": 1.16, "standard_error": 0.042}, "hse06_gap_ev": {"mean": 0.903, "standard_error": 0.1}, "hse06_gap_without_tail_states_ev": {"mean": 1.538, "standard_error": 0.051}, "each_glass_density_g_per_cm3": [4.864, 4.866, 4.855, 4.794, 4.881, 4.845, 4.863, 4.877, 4.807, 4.788, 4.75, 4.819, 4.824, 4.822, 4.777, 4.783], "neighbours": {"As": {"As": {"number": 0.62, "distance_angstrom": 2.522}, "Ge": {"number": 0.842, "distance_angstrom": 2.51}, "Se": {"number": 0.435, "distance_angstrom": 2.428}, "Te": {"number": 1.141, "distance_angstrom": 2.664}}, "Ge": {"As": {"number": 0.337, "distance_angstrom": 2.51}, "Ge": {"number": 0.323, "distance_angstrom": 2.538}, "Se": {"number": 1.496, "distance_angstrom": 2.426}, "Te": {"number": 1.696, "distance_angstrom": 2.676}}, "Se": {"As": {"number": 0.214, "distance_angstrom": 2.428}, "Ge": {"number": 1.843, "distance_angstrom": 2.426}, "Te": {"number": 0.016, "distance_angstrom": 2.65}}, "Te": {"As": {"number": 0.407, "distance_angstrom": 2.664}, "Ge": {"number": 1.513, "distance_angstrom": 2.676}, "Se": {"number": 0.012, "distance_angstrom": 2.65}, "Te": {"number": 0.284, "distance_angstrom": 2.85}}}, "small_cells": {"asked": 6, "relaxed": 6, "with_hse06": 6, "whose_relaxation_ended_early": 0, "with_crystalline_order": 0}, "run_times": ["a learned potential's quench at 0.5 K/ps in LAMMPS, 4 melts to a run, 4 runs (399 to 401 atoms): 5,335 to 5,434 s each on 4 vCPUs (AMD EPYC).", "a learned potential's quench of 6 small cells in LAMMPS (81 atoms): 188 s on 4 vCPUs (AMD EPYC).", "r²SCAN-D3 relaxation, 6 runs (80 to 83 atoms): 173 to 700 s each on 16 vCPUs (Intel Xeon).", "r²SCAN-D3 single point, 6 runs (80 to 83 atoms): 11 to 54 s each on 16 vCPUs (AMD EPYC, Intel Xeon).", "HSE06 single point, 6 runs (80 to 83 atoms): 45 to 98 s each on 16 vCPUs (Intel Xeon)."]}